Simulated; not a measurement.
{"reaction": "[Cu(C₂H₄NO₂)₂(H₂O)₂] + C₂H₄NO₂⁻ ⇌ [Cu(C₂H₄NO₂)₃]⁻ + 2 H₂O", "what": "Binding of C₂H₄NO₂⁻, to give Cu(II) with 3 × glycinate, at a net charge of −1", "ligand": {"name": "glycinate", "as_a_neutral_molecule": "C₂H₅NO₂", "SMILES_without_its_movable_protons,_and_with_its_donors_numbered": "[NH2:1]CC([O-:2])=[O:3]"}, "about": "An equilibrium in water at 25 °C and infinite dilution, of the sort that decides what wet etches, cleans and polishes dissolve and keep in solution. A complex here has one central atom, and is given in its lowest form found, with whatever number of bound waters that has. Ions and ligands are crossed to fill series, so many of these species would really precipitate, polymerise or react further, or form too slowly to be seen, and none of that is considered.", "series": ["Binding of C₂H₄NO₂⁻, to give M(II) with 3 × glycinate, at a net charge of −1", "Binding of L, with a charge of −1, to give Cu(II) with 3 × L, at a net charge of −1", "Binding of C₂H₄NO₂⁻, to give Cu(II) with n × glycinate, at a net charge of +2 − n"], "method": {"solvent": "There are two models of the water, both inside a continuum. The fuller one gives each solute 12 explicit outer waters, beyond any that are bound to its centre. The other has no outer waters. The continuum has no hydrogen bonds, and hydrates small or highly charged ions too weakly, so without outer waters a reaction that neutralises charge is often too favourable by many powers of ten.", "structures": "The learned potential OrbMol-v2, with a cheap continuum and corrections from DFT, searched the number of bound waters, the donors, the protons' places, the shape and the conformation. The lowest forms were then relaxed in B3LYP-D4 by PySCF, in C-PCM water with SMD's radii, with def2-SVP on H to F, def2-TZVP on heavier atoms (less the main groups' f functions), and diffuse functions on N, chalcogens and halogens. They were ranked by their free energy in ωB97M-V, the main method, less 8 kJ/mol for each bound water, which is our estimate of its gain from outer waters. The lowest was given outer waters, as were any close second and any likely form with one or two more bound waters, which may last only among outer ones. The lowest of those was then taken, by that method and the potential's vibrations, or by DFT's own where those were in doubt. It's used in every method. The model with no outer waters uses the form from which that cluster was begun, which needn't be its own lowest. Except under its clusters, a species is described below as it is with no outer waters.", "outer_waters": "The learned potential searched about 250 arrangements of the outer waters on that form, and B3LYP-D4 relaxed the whole of the likeliest cluster in which the solute keeps its protons and ligands. Its vibrations are from one-sided differences of DFT's forces, less the potential's estimate of their anharmonic error. A solute X has the chemical potential of X(H₂O)₁₂, less that of (H₂O)₁₂ at a twelfth of the liquid's concentration. One minimum so stands for the liquid's many arrangements. Bound waters may come off as it relaxes, which leaves more than 12 outer ones, and those further ones are subtracted at water's own chemical potential. The solute's conformation isn't searched again among the waters, so it may keep an inner hydrogen bond that they would really open. A free ligand, or an ion with only water's ligands, usually has the mean of two or three independent searches. Any CCSD(T) value with outer waters is ωB97M-V's, plus what CCSD(T) changes in the reaction without them, in which each proton is for this counted as H₃O⁺ less H₂O. There is none if a species has another form among the waters.", "free_energies": "All methods share the terms for nuclear motion: a rigid rotor with B3LYP-D4's unscaled harmonic vibrations, from differences of its forces, with Grimme's free-rotor entropy for modes under about 100 cm⁻¹. Small imaginary wavenumbers, which waters' nearly free turns often give, count as real. The terms include the spin's multiplicity and the symmetry number, which for a complex and its clusters is that of its donors on the nearest ideal polyhedron, halved if it's chiral and its ligand isn't. A linear complex has the whole molecule's, if that is larger. Other forms, conformers and orbital degeneracy aren't counted. Solutes are at 1 mol/L, and water is the pure liquid.", "stand_ins": "So it searched again, with a closed-shell element standing in for the centre, for the forms and outer waters of [Cu(C₂H₄NO₂)₃]⁻. DFT relaxed both results with the real element, and the second was taken if it was clearly lower or a new form.", "energies": "Final energies are single points by PySCF, in the def2-TZVPD basis with density fitting, in SMD's continuum of water at 25 °C, with SMD18's radii for Br and I and at least 2 Å for each metal. Elements past Kr have def2's scalar-relativistic core potentials, and there is no other relativity, no spin–orbit coupling and no counterpoise correction. The second continuum is C-PCM, with 1.2 times the van der Waals radii (1.32 Å for H, and at least 2.4 Å for metals) and no surface tensions. The values in a vacuum are on the same structures. There most ions with two or more negative charges don't bind their last electrons, which only the basis holds in. Open shells are unrestricted. Several fillings of the centre's open shell were tried where its levels lie close.", "water": "With outer waters, a water molecule's chemical potential is the step from (H₂O)₁₂ to (H₂O)₁₃, by the means of about 16 searches of each. Without them, it's that of one molecule in the continuum, at 55.34 mol/L.", "properties": "Charges, spins and Wiberg's bond orders are of ωB97M-V's orbitals in SMD, in intrinsic atomic orbitals that are built on the free atoms' Hartree–Fock orbitals. The frontier levels are that calculation's too, where the lowest empty one is often a diffuse state, and the dipole is about the centre of mass.", "tests": "Of 464 species that were searched again with twice the starts, 13 came out over 14 kJ/mol lower with outer waters, which is 2.5 powers of ten in a constant, and 13 as much higher. The largest fall was 25 kJ/mol. Of 925 searches of outer waters on ions that had several, 1 ended over 25 kJ/mol above their middle one, or the lower of two. Such a stray is left out, but wouldn't be noticed in a complex with a ligand, which nearly always has only one. In 189 reactions with no outer waters, ωB97M-V/def2-QZVPPD was 2.9 kJ/mol from the main method on average (4.2% of their free energies' mean size). In 189 reactions with no outer waters, ωB97M-V by Psi4 was 0.9 kJ/mol from the main method on average (1.3% of their free energies' mean size).", "runs": "The runs below include those on rival forms, whose warnings needn't apply to the forms that are used."}, "results": [{"model": "with 12 outer waters", "equation": "[Cu(C₂H₄NO₂)₂(H₂O)₂] + C₂H₄NO₂⁻ ⇌ [Cu(C₂H₄NO₂)₃]⁻ + 2 H₂O", "known_error": "Against 553 binding constants that were measured, or follow from measured constants, ωB97M-V's values with 12 outer waters were 2.5 powers of ten off on average (50% of their mean size), with a mean error of +1.8. The other methods' average misses were: PBE0-D3(BJ) 3.3, r²SCAN-D4 2.9, CCSD(T) 2.5 (on 131). Between like-charged cases that differ only in the ion or the ligand, the 2741 changes were off by 67% of their measured mean size, and 92% of the 1754 of a power of ten or more had the right sign. Within one oxidation state, the 2708 changes were off by 67% of their measured mean size, and 92% of the 1736 of a power of ten or more had the right sign. The check of ωB97M-V, whose marks were 2 powers of ten, 50% and 85%, was missed. For the 172 with a ligand that we class, like this one, as binding by two donors, the mean error was +2.3, with a standard deviation of 1.8. For the 16 with this case's charges, the mean error was −0.1, with a standard deviation of 2.0. For the 59 with this ion, the mean error was +2.8, with a standard deviation of 2.0. For the 20 with this ligand, the mean error was +0.5, with a standard deviation of 1.9.", "scatter": "Independent searches of one solute's outer waters scatter by about 6 kJ/mol, which here is a standard deviation of about 1.5 in the value.", "log₁₀ K of binding": {"ωB97M-V": -0.1, "PBE0-D3(BJ)": 1.7, "r²SCAN-D4": 0.7}, "agreement": "The 3 methods differ in sign, and span 1.8. They share the structures and the model of the water, whose errors aren't in that spread."}, {"model": "with no outer waters", "equation": "[Cu(C₂H₄NO₂)₂(H₂O)] + C₂H₄NO₂⁻ ⇌ [Cu(C₂H₄NO₂)₃]⁻ + H₂O", "known_error": "Against 553 binding constants that were measured, or follow from measured constants, ωB97M-V's values with no outer waters were 9.3 powers of ten off on average (185% of their mean size), with a mean error of +9.3. The other methods' average misses were: PBE0-D3(BJ) 10.0, r²SCAN-D4 10.1, LC-ωPBE-D3(BJ) 10.4, CCSD(T) 9.1 (on 188). Between like-charged cases that differ only in the ion or the ligand, the 2741 changes were off by 121% of their measured mean size, and 93% of the 1754 of a power of ten or more had the right sign. Within one oxidation state, the 2708 changes were off by 120% of their measured mean size, and 93% of the 1736 of a power of ten or more had the right sign. The check of ωB97M-V, whose marks were 2 powers of ten, 50% and 85%, was missed. For the 172 with a ligand that we class, like this one, as binding by two donors, the mean error was +9.8, with a standard deviation of 4.6. For the 16 with this case's charges, the mean error was +8.7, with a standard deviation of 4.2. For the 59 with this ion, the mean error was +9.6, with a standard deviation of 5.4. For the 20 with this ligand, the mean error was +7.0, with a standard deviation of 3.0.", "log₁₀ K of binding": {"ωB97M-V": 1.9, "PBE0-D3(BJ)": 2.1, "r²SCAN-D4": 2.1, "LC-ωPBE-D3(BJ)": 2.7}, "agreement": "The 4 methods agree in sign, and span 0.8, or 42% of ωB97M-V's value. They share the structures and the model of the water, whose errors aren't in that spread.", "in_another_continuum": {"ωB97M-V in C-PCM": 2.2}}], "free_energy's_parts_kJ_per_mol": {"ωB97M-V energy in a vacuum": -84.2, "ωB97M-V SMD solvation": 40.8, "B3LYP-D4 nuclear motion, with spin and symmetry": 32.3, "total with no outer waters": -11.1, "ωB97M-V change to the model with outer waters": 11.5, "total with 12 outer waters": 0.4}, "species": [{"species": "[Cu(C₂H₄NO₂)₂(H₂O)]", "spin": "doublet", "spins_tried": ["doublet"], "ωB97M-V_⟨S²⟩": 0.752, "coordination_number": 5, "shape": "square pyramidal", "opposite_each_other": ["amine N of C₂H₄NO₂ and amine N of C₂H₄NO₂", "carboxyl O of C₂H₄NO₂ and carboxyl O of C₂H₄NO₂"], "bonds_to_the_centre": [{"donor": "carboxyl O of C₂H₄NO₂", "B3LYP-D4_lengths_Å": [1.982, 1.985], "ωB97M-V_bond_orders": [0.21, 0.21]}, {"donor": "amine N of C₂H₄NO₂", "B3LYP-D4_lengths_Å": [2.018, 2.018], "ωB97M-V_bond_orders": [0.23, 0.23]}, {"donor": "H₂O", "B3LYP-D4_lengths_Å": [2.384], "ωB97M-V_bond_orders": [0.05]}], "ωB97M-V_charges_e": {"Cu": 1.36, "C₂H₄NO₂, on average": -0.7, "H₂O": 0.03}, "ωB97M-V_spin_on_the_centre": 0.7, "most_positive_proton": {"on": "O", "ωB97M-V_charge_e": 0.421, "B3LYP-D4_bond_length_Å": 0.97}, "ωB97M-V_levels_eV": {"highest filled": -9.467, "lowest empty": -0.068}, "ωB97M-V_dipole_D": 3.66, "ωB97M-V_SMD_solvation_energy_kJ_per_mol": -179.6, "B3LYP-D4_zero_point_energy_kJ_per_mol": 431.0, "symmetry_number": 1.0, "searched": {"relaxations by the learned potential": 792, "constitutions ranked by DFT": 78, "forms that DFT began to relax": 11}, "other_forms": [{"form": "[Cu(C₂H₄NO₂)₂]", "spin": "doublet", "shape": "square planar", "donors": {"amine N of C₂H₄NO₂": 2, "carboxyl O of C₂H₄NO₂": 2}, "free_energy_above_it_with_no_outer_waters_kJ_per_mol": {"ωB97M-V": 1.9, "PBE0-D3(BJ)": -1.5, "r²SCAN-D4": 1.4, "LC-ωPBE-D3(BJ)": -2.4}}], "forms_compared_with_outer_waters": {"about": "Each is from its own search, and as DFT left it. Their free energies are by ωB97M-V and B3LYP-D4's vibrations, since the learned potential's were in doubt here.", "forms": [{"form": "[Cu(C₂H₄NO₂)₂(H₂O)₂]", "spin": "doublet", "shape": "octahedral", "donors": {"amine N of C₂H₄NO₂": 2, "carboxyl O of C₂H₄NO₂": 2, "H₂O": 2}, "free_energy_kJ_per_mol": 0}, {"form": "[Cu(C₂H₄NO₂)₂(H₂O)]", "spin": "doublet", "shape": "square pyramidal", "free_energy_kJ_per_mol": 10}]}, "its_clusters_with_outer_waters": [{"its_form_in_this_cluster": {"form": "[Cu(C₂H₄NO₂)₂(H₂O)₂]", "spin": "doublet", "shape": "octahedral", "donors": {"amine N of C₂H₄NO₂": 2, "carboxyl O of C₂H₄NO₂": 2, "H₂O": 2}}, "hydrogen_bonds_given_to_the_outer_waters": 8, "hydrogen_bonds_taken_from_them": 6, "ωB97M-V_charge_on_them_e": -0.03, "B3LYP-D4_bonds_to_the_centre_Å": {"carboxyl O of C₂H₄NO₂": [2.008, 2.013], "amine N of C₂H₄NO₂": [2.02, 2.023], "H₂O": [2.481, 2.515]}, "ωB97M-V_chemical_potential_less_that_with_no_outer_waters_kJ_per_mol": -25.6}]}, {"species": "C₂H₄NO₂⁻", "spin": "singlet", "most_positive_proton": {"on": "N", "ωB97M-V_charge_e": 0.298, "B3LYP-D4_bond_length_Å": 1.021}, "ωB97M-V_most_negative_donor's_charge_e": -0.8, "ωB97M-V_levels_eV": {"highest filled": -9.152, "lowest empty": 1.204}, "ωB97M-V_dipole_D": 8.14, "ωB97M-V_SMD_solvation_energy_kJ_per_mol": -314.9, "B3LYP-D4_zero_point_energy_kJ_per_mol": 174.2, "symmetry_number": 1, "searched": {"relaxations by the learned potential": 132, "constitutions ranked by DFT": 1, "forms that DFT began to relax": 1}, "its_clusters_with_outer_waters": [{"hydrogen_bonds_given_to_the_outer_waters": 0, "hydrogen_bonds_taken_from_them": 6, "ωB97M-V_charge_on_them_e": -0.44, "ωB97M-V_chemical_potential_less_that_with_no_outer_waters_kJ_per_mol": -21.5}, {"hydrogen_bonds_given_to_the_outer_waters": 0, "hydrogen_bonds_taken_from_them": 6, "ωB97M-V_charge_on_them_e": -0.46, "ωB97M-V_chemical_potential_less_that_with_no_outer_waters_kJ_per_mol": -17.7}, {"hydrogen_bonds_given_to_the_outer_waters": 0, "hydrogen_bonds_taken_from_them": 5, "ωB97M-V_charge_on_them_e": -0.42, "ωB97M-V_chemical_potential_less_that_with_no_outer_waters_kJ_per_mol": -10.9}]}, {"species": "[Cu(C₂H₄NO₂)₃]⁻", "spin": "doublet", "spins_tried": ["doublet"], "ωB97M-V_⟨S²⟩": 0.752, "coordination_number": 5, "shape": "distorted square pyramidal", "opposite_each_other": ["amine N of C₂H₄NO₂ and amine N of C₂H₄NO₂", "amine N of C₂H₄NO₂ and carboxyl O of C₂H₄NO₂"], "bonds_to_the_centre": [{"donor": "amine N of C₂H₄NO₂", "B3LYP-D4_lengths_Å": [2.02, 2.03, 2.056], "ωB97M-V_bond_orders": [0.24, 0.23, 0.23]}, {"donor": "carboxyl O of C₂H₄NO₂", "B3LYP-D4_lengths_Å": [2.035, 2.249], "ωB97M-V_bond_orders": [0.19, 0.07]}], "ωB97M-V_charges_e": {"Cu": 1.34, "C₂H₄NO₂, on average": -0.78}, "ωB97M-V_spin_on_the_centre": 0.69, "most_positive_proton": {"on": "N", "ωB97M-V_charge_e": 0.339, "B3LYP-D4_bond_length_Å": 1.022}, "ωB97M-V_levels_eV": {"highest filled": -9.188, "lowest empty": 0.032}, "ωB97M-V_dipole_D": 22.08, "ωB97M-V_SMD_solvation_energy_kJ_per_mol": -422.9, "B3LYP-D4_zero_point_energy_kJ_per_mol": 553.3, "symmetry_number": 0.5, "searched": {"relaxations by the learned potential": 704, "constitutions ranked by DFT": 64, "forms that DFT began to relax": 18}, "other_forms": [{"form": "[Cu(C₂H₄NO₂)₃(H₂O)]⁻", "spin": "doublet", "shape": "square pyramidal", "donors": {"amine N of C₂H₄NO₂": 3, "carboxyl O of C₂H₄NO₂": 1, "H₂O": 1}, "free_energy_above_it_with_no_outer_waters_kJ_per_mol": {"ωB97M-V": 20.1, "PBE0-D3(BJ)": 17.3, "r²SCAN-D4": 15.8, "LC-ωPBE-D3(BJ)": 23.6}}], "B3LYP-D4_harmonic_wavenumbers_cm⁻¹": "29 35 43 62 74 91 107 119 130 146 150 177 193 218 256 257 292 313 376 439 455 500 504 510 580 585 589 604 607 678 714 716 729 897 900 911 946 968 976 1064 1073 1074 1081 1104 1118 1158 1174 1183 1290 1310 1317 1351 1359 1366 1397 1409 1420 1435 1446 1458 1560 1576 1584 1595 1609 1626 3039 3063 3073 3119 3126 3131 3367 3468 3483 3536 3539 3553", "B3LYP-D4_atoms_Å": "Cu 0.000 0.000 0.000; N -1.207 -1.403 -0.810; C -0.819 -1.641 -2.209; C -0.322 -0.365 -2.905; O 0.043 0.600 -2.167; O -0.276 -0.375 -4.158; H -1.210 -2.277 -0.280; H -2.154 -1.002 -0.779; H -1.649 -2.070 -2.792; H 0.011 -2.363 -2.234; N -1.557 1.089 0.785; C -2.087 2.135 -0.109; C -2.981 1.576 -1.225; O -3.209 2.346 -2.193; O -3.459 0.417 -1.076; H -2.320 0.461 1.049; H -1.228 1.519 1.653; H -1.254 2.698 -0.551; H -2.706 2.852 0.459; N 1.403 1.296 0.688; C 2.725 0.837 0.231; C 2.741 -0.680 0.031; O 3.833 -1.266 -0.074; O 1.600 -1.257 -0.051; H 1.359 1.309 1.710; H 1.216 2.252 0.375; H 3.530 1.129 0.920; H 2.941 1.290 -0.749", "forms_compared_with_outer_waters": {"about": "Each is from its own search, and as DFT left it. Their free energies are by ωB97M-V and the learned potential's vibrations, and are unsure by about 10 kJ/mol. ", "forms": [{"form": "[Cu(C₂H₄NO₂)₃]⁻", "spin": "doublet", "shape": "square pyramidal", "donors": {"amine N of C₂H₄NO₂": 3, "carboxyl O of C₂H₄NO₂": 2}, "free_energy_kJ_per_mol": 0}, {"form": "[Cu(C₂H₄NO₂)₃(H₂O)]⁻", "spin": "doublet", "shape": "square pyramidal", "donors": {"amine N of C₂H₄NO₂": 3, "carboxyl O of C₂H₄NO₂": 1, "H₂O": 1}, "free_energy_kJ_per_mol": 24}]}, "its_clusters_with_outer_waters": [{"hydrogen_bonds_given_to_the_outer_waters": 2, "hydrogen_bonds_taken_from_them": 9, "ωB97M-V_charge_on_them_e": -0.53, "B3LYP-D4_bonds_to_the_centre_Å": {"amine N of C₂H₄NO₂": [2.017, 2.02, 2.067], "carboxyl O of C₂H₄NO₂": [2.043, 2.254]}, "ωB97M-V_chemical_potential_less_that_with_no_outer_waters_kJ_per_mol": -39.9}], "the_first_cluster's_B3LYP-D4_atoms_Å": "Cu 0.000 0.000 0.000; N -1.287 -1.403 -0.666; C -0.862 -1.913 -1.977; C -0.197 -0.830 -2.827; O 0.388 0.109 -2.218; O -0.252 -0.959 -4.080; H -1.364 -2.172 0.004; H -2.219 -0.990 -0.739; H -1.702 -2.355 -2.530; H -0.108 -2.701 -1.828; N -1.419 1.471 0.308; C -1.927 2.184 -0.878; C -2.924 1.354 -1.682; O -3.022 1.590 -2.916; O -3.617 0.499 -1.060; H -2.203 1.066 0.825; H -0.998 2.150 0.946; H -1.088 2.479 -1.516; H -2.461 3.103 -0.578; N 1.475 1.177 0.721; C 2.759 0.464 0.676; C 2.541 -1.044 0.733; O 3.496 -1.790 1.022; O 1.364 -1.456 0.442; H 1.179 1.342 1.693; H 1.533 2.081 0.249; H 3.438 0.771 1.485; H 3.260 0.677 -0.281; O 0.763 -4.127 0.404; H 1.517 -4.466 0.933; H 0.974 -3.165 0.339; O -4.129 -3.243 0.165; H -3.220 -3.473 0.462; H -4.054 -2.890 -0.748; O -4.055 -0.735 1.390; H -3.914 -0.179 0.593; H -4.165 -1.642 1.015; O 3.205 -4.426 1.751; H 3.165 -4.431 2.719; H 3.315 -3.473 1.506; O -4.424 -1.829 -2.269; H -4.247 -0.961 -1.834; H -3.957 -1.721 -3.124; O -1.757 -1.169 2.788; H -2.063 -1.370 3.686; H -2.584 -0.934 2.287; O 0.030 1.069 -5.855; H -0.019 0.330 -5.194; H -0.483 0.757 -6.615; O -1.718 -3.718 1.493; H -1.621 -2.897 2.021; H -0.809 -3.937 1.170; O 1.183 2.682 -2.820; H 0.979 1.737 -2.641; H 0.391 2.975 -3.321; O -3.066 -0.713 -4.538; H -2.112 -0.930 -4.499; H -3.129 0.117 -4.013; O 0.053 0.901 3.322; H -0.474 1.639 3.662; H -0.609 0.207 3.093; O -1.174 3.068 -4.346; H -1.836 2.580 -3.800; H -0.813 2.386 -4.958"}], "run_times": ["a search by a learned potential (OrbMol-v2, with a cheap continuum), with single points by B3LYP-D4 in C-PCM water in PySCF (28 atoms): 553 s on 16 vCPUs (AMD EPYC).", "relaxation of the likeliest forms by B3LYP-D4 in C-PCM water, in PySCF, 4 runs (25 to 34 atoms): 537 to 2,757 s each on 16 vCPUs (AMD EPYC).", "a search by a learned potential (OrbMol-v2, with a cheap continuum), with single points and forces by B3LYP-D4 in C-PCM water in PySCF, 3 runs (28 to 37 atoms): 1,001 to 1,925 s each on 16 vCPUs (AMD EPYC).", "a search by a learned potential (OrbMol-v2, with a cheap continuum), with single points by B3LYP-D4 in C-PCM water in PySCF, 2 runs (3 to 9 atoms): 18 to 51 s each on 8 vCPUs (AMD EPYC).", "relaxation of the likeliest forms by B3LYP-D4 in C-PCM water, in PySCF, 2 runs (3 to 9 atoms): 17 to 30 s each on 4 vCPUs (AMD EPYC).", "vibrations by B3LYP-D4 in C-PCM water, in PySCF, 2 runs (3 to 9 atoms): 5 to 64 s each on 4 vCPUs (AMD EPYC, Intel Xeon).", "def2-TZVPD single points in PySCF, in four functionals in SMD water, and in ωB97M-V also in C-PCM and a vacuum, 8 runs (3 to 25 atoms): 11 to 1,893 s each on 4 vCPUs (AMD EPYC, Intel Xeon).", "vibrations by B3LYP-D4 in C-PCM water, in PySCF, 2 runs (19 to 22 atoms): 489 to 980 s each on 16 vCPUs (AMD EPYC).", "a search for forms with more bound waters by a learned potential (OrbMol-v2, with a cheap continuum), with single points by B3LYP-D4 in C-PCM water in PySCF (25 atoms): 119 s on 8 vCPUs (AMD EPYC).", "a search of outer waters by a learned potential (OrbMol-v2, with a cheap continuum), 7 runs (45 to 67 atoms): 724 to 2,151 s each on 32 vCPUs (AMD EPYC, Intel Xeon).", "relaxation with outer waters by B3LYP-D4 in C-PCM water, in PySCF, 6 runs (58 to 67 atoms): 1,524 to 3,695 s each on 32 vCPUs (AMD EPYC).", "def2-TZVPD single points in PySCF, in three functionals in SMD water, 3 runs (58 to 64 atoms): 1,404 to 2,726 s each on 32 vCPUs (AMD EPYC, Intel Xeon).", "vibrations with outer waters by B3LYP-D4 in C-PCM water, in PySCF, 18 runs (45 to 64 atoms): 1,414 to 4,941 s each on 32 vCPUs (AMD EPYC, Intel Xeon).", "relaxation with outer waters by B3LYP-D4 in C-PCM water, in PySCF, 3 runs (45 atoms): 525 to 1,038 s each on 16 vCPUs (AMD EPYC).", "def2-TZVPD single points in PySCF, in three functionals in SMD water, 3 runs (45 atoms): 602 to 894 s each on 16 vCPUs (AMD EPYC).", "a search by a learned potential (OrbMol-v2, with a cheap continuum and a closed-shell stand-in for the centre), with single points and forces by B3LYP-D4 in C-PCM water in PySCF (37 atoms): 2,739 s on 16 vCPUs (AMD EPYC).", "def2-TZVPD single points in PySCF, in four functionals in SMD water, and in ωB97M-V also in C-PCM and a vacuum, 6 runs (28 to 34 atoms): 1,509 to 3,237 s each on 8 vCPUs (AMD EPYC, Intel Xeon).", "vibrations by B3LYP-D4 in C-PCM water, in PySCF, 2 runs (28 to 31 atoms): 981 to 1,322 s each on 32 vCPUs (AMD EPYC).", "a search for forms with more bound waters by a learned potential (OrbMol-v2, with a cheap continuum), with single points by B3LYP-D4 in C-PCM water in PySCF (34 atoms): 319 s on 16 vCPUs (AMD EPYC).", "a search of outer waters by a learned potential (OrbMol-v2, with a cheap continuum), with a closed-shell stand-in for the centre, 2 runs (64 to 67 atoms): 2,087 to 2,175 s each on 32 vCPUs (AMD EPYC).", "def2-TZVPD single points in PySCF, in three functionals in SMD water (67 atoms): 1,740 s on 60 vCPUs (Intel Xeon)."]}